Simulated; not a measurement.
{"series": "Mo*, on the clean faces of conductors", "what_changes": "the face", "about": "These values are gathered from the members' own records, and the series may have further members that aren't given here. A pair of members is compared in the methods that have both. The methods disagree on it if two put it in opposite orders, each by more than any stated margin, and it's otherwise too close to tell if one is within that margin. Signs are counted likewise. A percentage is null where the mean size is within the margin. Agreement between methods doesn't show that they're right.", "quantities": [{"quantity": "the energy of Mo(solid) → Mo*, in eV", "methods_and_checks": ["Plane-wave PAW DFT. rev-vdW-DF2 made the structures and vibrations, from starts that learned potentials proposed, and r²SCAN+rVV10, optB88-vdW and RPBE are single points on those structures. optB88-vdW is close kin to rev-vdW-DF2, so their agreement shows little, and RPBE has no dispersion, so it binds large fragments too weakly. A star marks what is adsorbed. Each fragment is alone in its cell on a clean face, where a film that grows is crowded and rough. Energies are electronic, with no zero-point energy unless they say so. Against 9 binding energies of H, O and small molecules on Ru, Rh and Ir, derived from measurements, the mean absolute error was 0.33 eV (29% of the mean size) in rev-vdW-DF2, 0.49 (43%) in r²SCAN+rVV10, 0.33 (29%) in optB88-vdW and 0.29 (25%) in RPBE. In rev-vdW-DF2, all of them were too strong. RPBE's error is mostly that of NH₃ and two alkanes, which it binds too weakly or not at all. In rev-vdW-DF2, 7 differences between them of over 0.2 eV (0.61 on average) were 25% off, and 100% had the right sign. So rev-vdW-DF2 missed our pass mark (0.2 eV and 25%, with differences under 50% off and 85% right in sign). Trends between faces are barely tested. No measured case had a halogen, a precursor or a large ligand, or was on Mo or a compound."], "members": [{"member": "Mo(110)", "rev-vdW-DF2": 1.12, "r²SCAN+rVV10": 1.18, "optB88-vdW": 1.03, "RPBE": 0.99}, {"member": "Mo(111)", "rev-vdW-DF2": 0.21, "r²SCAN+rVV10": 0.24, "optB88-vdW": 0.19, "RPBE": 0.17}, {"member": "Mo(321)", "rev-vdW-DF2": 0.53, "r²SCAN+rVV10": 0.58, "optB88-vdW": 0.5, "RPBE": 0.5}, {"member": "Mo₃Si(110)", "rev-vdW-DF2": 1.19, "r²SCAN+rVV10": 1.27, "optB88-vdW": 1.19, "RPBE": 1.09}, {"member": "Mo₅Si₃(110)", "rev-vdW-DF2": 1.62, "r²SCAN+rVV10": 1.6, "optB88-vdW": 1.6, "RPBE": 1.41}, {"member": "hexagonal MoSi₂(10-11)", "rev-vdW-DF2": 1.06, "r²SCAN+rVV10": 1.18, "optB88-vdW": 0.98, "RPBE": 0.94}, {"member": "tetragonal MoSi₂(110)", "rev-vdW-DF2": 1.89, "r²SCAN+rVV10": 2.04, "optB88-vdW": 1.8, "RPBE": 1.8}, {"member": "tetragonal MoSi₂(112)", "rev-vdW-DF2": 0.7, "r²SCAN+rVV10": 0.64, "optB88-vdW": 0.71, "RPBE": 0.48}, {"member": "β-Mo₂N(001)", "rev-vdW-DF2": 2.04, "r²SCAN+rVV10": 2.27, "optB88-vdW": 1.96, "RPBE": 2.14}], "agreement": {"margin": 0.05, "all methods but RPBE": {"on_each_member's_sign": {"agree": 9, "disagree": 0}, "on_each_pair's_order": {"agree": 35, "disagree": 0, "too_close_to_tell": 1}}, "all methods": {"on_each_member's_sign": {"agree": 9, "disagree": 0}, "on_each_pair's_order": {"agree": 34, "disagree": 0, "too_close_to_tell": 2}}, "r²SCAN+rVV10 against rev-vdW-DF2": {"on_each_member's_sign": {"agree": 9, "disagree": 0}, "on_each_pair's_order": {"agree": 35, "disagree": 0, "too_close_to_tell": 1}, "mean_difference": 0.0711, "mean_absolute_difference_as_percent_of_the_mean_size": 7.7, "mean_absolute_difference_in_changes_between_members_as_percent_of_their_mean_size": 14.1}, "optB88-vdW against rev-vdW-DF2": {"on_each_member's_sign": {"agree": 9, "disagree": 0}, "on_each_pair's_order": {"agree": 35, "disagree": 0, "too_close_to_tell": 1}, "mean_difference": -0.0444, "mean_absolute_difference_as_percent_of_the_mean_size": 4.1, "mean_absolute_difference_in_changes_between_members_as_percent_of_their_mean_size": 6.4}, "RPBE against rev-vdW-DF2": {"on_each_member's_sign": {"agree": 9, "disagree": 0}, "on_each_pair's_order": {"agree": 34, "disagree": 0, "too_close_to_tell": 2}, "mean_difference": -0.0933, "mean_absolute_difference_as_percent_of_the_mean_size": 10.0, "mean_absolute_difference_in_changes_between_members_as_percent_of_their_mean_size": 15.2}}}]}